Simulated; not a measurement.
{"formula": "CaZnPF", "space_group": "P4/nmm", "property": "Bader charges", "method": {"name": "r²SCAN, with Bader's analysis of the density", "program": "our DFT code", "known_error": "In our tests on over 100 crystals, our DFT code's and VASP's mean charges of an element differed by 0.01 e in the median, and by about 0.3 e at most, in perchlorates, where our DFT code's match a calculation with all the electrons."}, "notes": ["A Bader charge is not an oxidation state: in a salt it's usually smaller, and in an alloy it also counts how the atoms share the space.", "Our own script averages the atoms' charges, and gives any maximum of the density on a bond between two like atoms of a non-metal or metalloid to those atoms.", "The remaining notes are on the crystal's structure and ground state.", "The gap in r²SCAN is typically 20 to 30% too narrow, by our tests."], "values": {"mean_charges_e": {"Ca": 1.61, "Zn": 0.58, "P": -1.34, "F": -0.86}, "mean_basin_volumes_Å3": {"Ca": 12.5, "Zn": 12.8, "P": 27.0, "F": 13.1}}, "structure": {"origin_choice": 2, "cell": {"a": 3.893, "c": 8.638}, "sites": [["Ca", "2c", 0.25, 0.25, 0.3505], ["Zn", "2a", 0.75, 0.25, 0], ["P", "2c", 0.25, 0.25, 0.8267], ["F", "2b", 0.75, 0.25, 0.5]], "relaxed_in": "r²SCAN", "starting_structure": "a calculated one from the Alexandria database"}, "ground_state": {"method": "r²SCAN", "program": "our DFT code", "energy_above_hull_meV_per_atom": 38, "magnetic_order": "none"}, "run_times": {"this_property": ["Our DFT code, r²SCAN single point with Bader charges (8 atoms, 294 k-points): 8 s on 4 vCPUs (AMD EPYC)."]}}